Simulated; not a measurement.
{"step": "RhCp(CO)2* + O* → Rh(cyclo[CCHCHCHCH])(CO)2* + OH*", "covered_by": "O*, 16 in the cell, or 10.2 a nm²", "abbreviations": {"Cp": "cyclopentadienyl, C5H5"}, "face": "Rh(111)", "about": "Part of a network of reactions for the thermal atomic layer deposition of Rh on itself. The slab was cut from the crystal at rev-vdW-DF2's lattice (a = 3.811 Å), and is 6.6 Å thick, with its lowest 50% of atoms held. In rev-vdW-DF2's tests of this slab with Cl, CO and an adatom, a finer k-mesh than the energies' moved an energy of adsorption by up to 0.01 eV (0.6%), a wider cell (where the site was the same) by 0.04 eV (2.1%), and more held layers by 0.06 eV (3.0%), where the percentages are of those energies' mean size. The clean slab has no moment in rev-vdW-DF2, but r²SCAN+rVV10 has a magnetic state that is 3 meV an atom lower, which isn't used.", "method": "Plane-wave PAW DFT in our DFT code. rev-vdW-DF2 made the structures and vibrations, from starts that learned potentials proposed, and r²SCAN+rVV10, optB88-vdW and RPBE are single points on those structures. optB88-vdW is close kin to rev-vdW-DF2, so their agreement shows little. RPBE has no dispersion, so it binds large fragments too weakly, to the slab and to each other. A star marks what is adsorbed. Energies are electronic, with no zero-point energy unless they say so. PET-MAD ran with D3 dispersion. The slab is Rh100, with its lowest 50 atoms held, in a cell of 1.57 nm² by 25 Å, with a dipole correction. Its k-mesh is 2×2 shifted for structures and 3×3 for energies, which are extrapolated from a Gaussian smearing of 0.2 eV. Each energy had a search for lower electronic states. rev-vdW-DF2's also tested for a magnet, and the other methods have spin only where it found one. In a bond or a structure the slab's atoms are marked (s) and the layer's (l), and z is from the slab's highest atom under the layer alone. Atoms count as bonded within 1.22 times the sum of their covalent radii plus 0.1 Å, and hollows of different stacking aren't told apart. Wavenumbers are with the slab held still, so by the reduced mass the stretch of a bond to one of its atoms is too low, by up to about half where that atom is much the lighter. The layer is held still too, so the stretch of a heavy atom's bond to one of its light atoms can be several times too low. The layer's copies are spectators, and whatever the equation names is added to them. Every structure has that same count, which stay whole on the slab but are arranged anew, and its energy is taken against the layer alone, as its own search arranged it, which needn't be the lowest way. What is added can squeeze the spectators into the rest of a small cell, which can cost more than on a wide face at this coverage. Only a metal atom that is added, bare or in a complex, may bond to spectators, and not if one of its ligands is their like. Any other bond to one counts as another species, and so as another step. Whether such a layer would form, or last at a process's temperature, isn't tested here. Each reactant and product is at its lowest found, in a cell of its own with the whole layer. But RhCp(CO)2* was sought by landing the free molecule, so a lower form may lie behind a barrier. A path may pass through such a form, and the values still count from the given one.", "the_layer_alone_in_rev-vdW-DF2": {"copies_by_their_bonds": {"O to 3 Rh": 16}}, "search": "The learned potential PET-MAD began 18 scans and 40 guesses with the bonds half made, tried tops in 112 further arrangements of the spectators, and refined the lowest. Another search began from a low pose of RhCp(CO)2* that DFT had relaxed. DFT tried only the lowest few paths, and a lower one may exist. Moves between sites, of the spectators too, are taken to be faster than the step.", "known_errors": ["Against 15 barriers of small molecules on Ru, Rh, Ir and NiAl, derived from measurements (three are those of functionals that match molecular beams, one of them RPBE), the mean absolute error was 0.41 eV (46% of the mean size) in rev-vdW-DF2, 0.50 (55%) in r²SCAN+rVV10, 0.35 (39%) in optB88-vdW and 0.16 (18%) in RPBE. On average rev-vdW-DF2 put the 7 from the gas 0.56 eV (77%) too low, the 5 splittings on the surface 0.29 eV (31%) too low and the 3 recombinations 0.28 eV (22%) too high. In rev-vdW-DF2, 29 differences between them of over 0.2 eV (0.87 on average) were 58% off, and 86% had the right sign. So rev-vdW-DF2 missed our pass mark (0.2 eV and 25%, with differences under 50% off and 85% right in sign). RPBE met it. Trends between faces are barely tested. No measured case had a halogen, a precursor or a large ligand, or was on Mo or a silicide.", "In all 26 whole reactions that were checked against tabulated enthalpies (of metal halides, carbonyls and RuO₄), all four methods put the way from the gaseous precursor to the film too far uphill, by a mean 1.6 to 1.9 eV a molecule (47% to 57% of the mean size). Their spread doesn't show this error, and how it's shared among the steps is unknown.", "That check is of clean faces. Among spectators only two values were checked, water's binding among O on Ru and CO's barrier to burning among O on Rh (with 0.44 of a layer, against the measured 0.5), and the mean absolute error was 0.18 eV (20% of the mean size) in rev-vdW-DF2, 0.33 (37%) in r²SCAN+rVV10, 0.18 (21%) in optB88-vdW and 0.27 (30%) in RPBE. These are too few for a pass.", "A lower arrangement may exist. A fragment that is no step's reactant has seldom had such a start.", "Of 161 random states and tops on covered faces, a search twice as long from another seed found one lower by over 0.1 eV for 29 (18%), by 1.12 eV at most, and only a higher one for 25. It found one for 1 of the 2 that had none.", "In 14 random cases with no spin in the narrower cells, VASP's r²SCAN+rVV10 gave the saddles' heights over their two ends within 0.008 eV of this program's on average (1.0% of their mean size), and 0.04 eV at worst."], "outcome": "The top is a saddle that was converged on DFT's forces, with a negative curvature along its mode. DFT relaxations from its two sides gave the structures before and after it. Those could stop at 0.05 eV/Å, so either may be a shelf and no true minimum.", "top_above_the_reactants_eV": {"covered": {"rev-vdW-DF2": 1.93, "r²SCAN+rVV10": 1.85, "optB88-vdW": 1.99, "RPBE": 2.18, "range": "0.33 eV, 17% of their mean size (0.14 eV without RPBE)"}, "clean": {"rev-vdW-DF2": 1.08, "r²SCAN+rVV10": 1.13, "optB88-vdW": 1.12, "RPBE": 1.45}}, "rise_of_the_top_from_the_clean_face_eV": {"rev-vdW-DF2": 2.66, "r²SCAN+rVV10": 2.2, "optB88-vdW": 2.68, "RPBE": 3.35, "range": "1.15 eV, 42% of their mean size (0.48 eV without RPBE)", "signs": "agree"}, "rates": {"about": "By transition-state theory, at kT/h over the highest in free energy of the top and the two sides, with no tunnelling, diffusion or count of equivalent paths. Where two fragments meet, a constant is per site, and is to be multiplied by both coverages. The adsorbate's atoms vibrate harmonically on a rigid slab, with imaginary modes and those under 50 cm⁻¹ raised to that, which understates the entropy of what is loosely bound. They leave out the layer's own vibrations and the entropy of its arrangements. The products apart have no energy here, so no rise to them is counted.", "°C": [200, 300, 400], "forward": {"rev-vdW-DF2_zero_point_change_to_the_top_eV": -0.16, "rev-vdW-DF2_prefactor_over_the_top_at_300_°C_per_s": "4.9e+12", "log10_rate_constant_per_s": {"rev-vdW-DF2": [-6.3, -2.9, -0.5], "r²SCAN+rVV10": [-5.3, -2.1, 0.1], "optB88-vdW": [-6.9, -3.4, -1.0], "RPBE": [-8.9, -5.1, -2.4], "range": [3.6, 3.0, 2.5], "range_without_RPBE": [1.6, 1.3, 1.1]}}}, "in_rev-vdW-DF2": {"apart": {"RhCp(CO)2*": "Rh to 3 Rh; C to 1 Rh (×2)", "O*": "O to 3 Rh"}, "along_the_path": {"before": {"eV_against_the_top_on_the_structures_mesh": -1.46, "parting_C8–H9_Å": 1.09, "forming_H9–O16_Å": 1.99, "bonded": "Rh to 3 Rh; C to 1 Rh (×2); O to 3 Rh"}, "top": {"eV_against_the_top_on_the_structures_mesh": 0.0, "parting_C8–H9_Å": 1.35, "forming_H9–O16_Å": 1.23, "bonded": "Rh to 3 Rh; C to 1 Rh (×2); O to 2 Rh"}, "after": {"eV_against_the_top_on_the_structures_mesh": -0.48, "parting_C8–H9_Å": 2.1, "forming_H9–O16_Å": 0.98, "bonded": "Rh to 2 Rh; C to 1 Rh (×2); O to 2 Rh"}}, "at_the_top": {"bonds_to_the_slab_Å": {"Rh1–Rh(s)": [2.71, 2.73, 3.06], "C8–Rh(s)": [2.33], "C14–Rh(s)": [1.97], "O16–Rh(s)": [2.03, 2.03]}, "own_bonds_Å": {"Rh1–C2": 2.23, "Rh1–C4": 2.27, "C2–C4": 1.43, "Rh1–C6": 2.26, "C4–C6": 1.42, "Rh1–C8": 2.27, "C6–C8": 1.46, "C8–H9": 1.35, "Rh1–C10": 2.26, "C2–C10": 1.43, "C8–C10": 1.46, "Rh1–C12": 1.88, "C12–O13": 1.15, "Rh1–C14": 2.07, "C14–O15": 1.17, "H9–O16": 1.23}, "bader_charge_e": -0.27, "bader_charges_e": {"Rh1": 0.5, "C2": -0.08, "C4": -0.07, "C6": -0.08, "C8": -0.3, "C10": -0.07, "C12": 0.99, "O13": -1.08, "C14": 0.89, "O15": -1.06, "O16": -0.8}, "work_function_eV": {"the_layer_alone": 6.56, "with_it": 5.42}, "wavenumbers_cm-1": "1194i 59 74 91 99 115 130 143 169 189 241 290 307 323 354 364 373 421 443 459 483 485 531 554 627 806 817 821 838 915 932 997 1028 1046 1099 1102 1153 1223 1267 1329 1380 1394 1853 2014 3132 3136 3152 3177", "to_the_nearest_spectators_Å": ["H11–O(l) 2.22", "H11–O(l) 2.26", "H7–O(l) 2.38"], "structure_Å": "Rh1 0.00 0.00 2.19; C2 0.80 1.06 3.99; H3 1.48 0.58 4.69; C4 -0.63 1.07 4.09; H5 -1.23 0.59 4.86; C6 -1.12 1.80 2.98; H7 -2.18 1.97 2.75; C8 -0.02 2.27 2.16; H9 -0.10 3.56 1.76; C10 1.18 1.81 2.85; H11 2.21 2.00 2.56; C12 0.70 -1.69 2.60; O13 1.12 -2.67 3.04; C14 -1.92 -0.70 1.84; O15 -2.73 -1.03 2.61; O16 -0.16 4.71 1.32; Rh(s) 1.13 -0.35 -0.25; Rh(s) -0.16 1.97 -0.15; Rh(s) -1.52 -0.33 -0.05; Rh(s) -1.45 4.39 -0.21; Rh(s) 1.09 4.40 -0.24; O(l) 2.36 3.54 0.96; O(l) 3.68 1.17 1.07; O(l) -2.69 3.53 1.03"}}, "notes": ["Some of the clean face's values are from a cell of another width.", "The two faces' tops are bound in unlike ways, so their difference includes a change of path."], "doubts": ["Some of these results are doubtful; see the notes after them."], "notes_on_the_results": {"doubts": ["On PET-MAD 7 of 64 starts of RhCp(CO)2* on the clean face broke up, so it may split as it lands. Its state is only the lowest that stayed whole."]}, "run_times": ["a search for a fragment's layers with the learned potential PET-MAD (133 atoms): 1,316 s on 16 vCPUs (AMD EPYC).", "anneals by molecular dynamics, and relaxations with a learned potential, and not DFT (116 atoms): 147 s on one shared H100.", "relaxations with a learned potential, and not DFT (116 atoms): 1 s on one shared H100.", "rev-vdW-DF2 relaxation of a slab in our DFT code, 4 runs (116 atoms): 80 to 96 s each on 16 vCPUs (AMD EPYC).", "rev-vdW-DF2 single point on a slab in our DFT code, with a search for lower electronic states, 4 runs (116 to 132 atoms): 46 to 984 s each on 16 vCPUs (AMD EPYC).", "a search for a fragment's poses with the learned potential PET-MAD (115 atoms): 945 s on 16 vCPUs (AMD EPYC).", "a search for a step's saddles with the learned potential PET-MAD, 3 runs (116 to 132 atoms): 1,403 to 3,081 s each on 16 vCPUs (AMD EPYC, Intel Xeon).", "a search for a fragment's poses among spectators with the learned potential PET-MAD (131 atoms): 1,584 s on 16 vCPUs (AMD EPYC).", "rev-vdW-DF2 search for a saddle and its ends in our DFT code, with the learned potential PET-MAD choosing the steps, 2 runs (132 atoms): 2,576 to 3,106 s each on 16 vCPUs (AMD EPYC).", "r²SCAN+rVV10 single point on a slab in our DFT code, with a search for lower electronic states, 2 runs (116 to 132 atoms): 272 to 660 s each on 16 vCPUs (AMD EPYC, Intel Xeon).", "optB88-vdW single point on a slab in our DFT code, with a search for lower electronic states, 2 runs (116 to 132 atoms): 91 to 134 s each on 16 vCPUs (AMD EPYC).", "RPBE single point on a slab in our DFT code, with a search for lower electronic states, 2 runs (116 to 132 atoms): 90 to 140 s each on 16 vCPUs (Intel Xeon).", "rev-vdW-DF2 force constants of an adsorbate by finite differences in our DFT code, 3 runs (132 atoms): 1,217 to 3,428 s each on 16 vCPUs (AMD EPYC, Intel Xeon)."]}